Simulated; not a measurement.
{"subject": "Segregation of Ar to the coincidence interface of Cu(111) with Ta-terminated trigonal Ta2N(0001)", "series": ["Guests at the coincidence interface of Cu(111) with Ta-terminated trigonal Ta2N(0001), in which the guest changes", "Ar at the interfaces of Cu (fcc), in which the other material or the faces that meet changes"], "method": "Plane-wave PAW r²SCAN, at a cutoff of 510 eV, with no spin–orbit coupling, zero-point energy or entropy. The periodic cell has 145 sites and one guest for every 0.72 nm² of the interface, 9.1 Å from its images. Its size is fixed, and its second interface, whose atoms are held, is 14.7 Å away across the Cu. The learned potential PET-MAD proposed forms at the interface from 68 starts. r²SCAN relaxed 8 of those forms, mostly the likeliest to be lowest. The perfect crystal, in a cell of 108 sites, was searched likewise. The starts had the guest both on sites and in holes, and an atom that it replaces goes to the perfect crystal. A guest beside a vacancy wasn't tried, and a large one may lie lower there. Nor was it tried on the sites of the Ta2N or inside that, where it may lie lower. Relaxations ran to 0.015 eV/Å, looser than the program's default, on 6 k-points with a Gaussian smearing of 0.25 eV. Each energy is a single point on 34 k-points, at a smearing of 0.15 eV, with a search for lower electronic states, extrapolated to no smearing. In those the program solves a few k-points and interpolates to the rest, which isn't its default, and the search's trials take a coarser mesh. The other cells' meshes are about as dense. The other methods are such single points on r²SCAN's lowest structures, scaled to their own volume of Cu: PBEsol (480 eV, lengths × 0.9964) and RPBE (480 eV, lengths × 1.0269). Neighbours are an element's atoms up to 1.25 times as far as its nearest. A segregation energy is a form's energy less that of the guest's lowest form in the perfect crystal, so a negative one means that the interface binds it. Whether the guest would dissolve or precipitate isn't tested.", "known_errors": "In our tests on 6 cases at interfaces, twice the area moved the lowest segregation energy by 0.04 eV on average (8% of the mean size, and at most 0.11 eV), and the change in the work of separation by 0.07 eV on average (8% of the mean size, and at most 0.18 eV). Harder searches on other potentials found a form over 0.05 eV lower, in the bulk or at the interface, in none of 20 random cases, and on the faces in 4 of 20. None of those tests had a compound wire or SiO2. ", "lab_check": "Too few measurements could be compared to pass or fail our segregation energies at interfaces. Against the only one, a loosely measured enthalpy at Al's interface with Al₂O₃, r²SCAN bound the guest too weakly, by 57% of the measured size.", "clean_interface": {"method": "r²SCAN", "surface_cells_of_wire_and_partner": [13, 9], "angle_between_their_shortest_lattice_vectors_deg": 13.9, "wire_strain_percent": 0, "partner_principal_strains_percent": [-1.2, -1.2], "wire_thickness_A": 14.7, "partner_thickness_A": 9.8, "wire_atoms_in_a_full_layer": 13, "wire_atoms_added_at_the_interface": 0, "wires_outer_layers": [{"atoms": 13, "spacing_from_the_partners_first_layer_A": 2.23}], "pairs_across_the_interface": {"Cu-N": {"shortest_A": 3.5}, "Cu-Ta": {"shortest_A": 2.48, "within_3.62_A": {"pairs_per_nm2": 51.4, "mean_A": 2.85}}}, "work_of_separation_J_m2": 3.96, "work_of_parting_one_layer_within_the_wire_J_m2": 2.92, "found_by": "learned potentials' searches over translations and the number of the wire's atoms, with the lowest forms relaxed in r²SCAN. The orientation and termination were chosen, and the interface was kept sharp."}, "in_the_perfect_crystal": [{"form": "in place of Cu", "r²SCAN": {"site_without_the_guest": {"neighbours": "12 Cu at a mean 2.53 Å", "Voronoi_volume_A3": 11.4}, "guest_to_neighbours_A": {"Cu": [2.67, 2.67, 2.67, 2.67, 2.67, 2.67, 2.67, 2.67, 2.67, 2.67, 2.67, 2.67]}, "guest_Voronoi_volume_A3": 13.4, "largest_move_of_the_host_A": 0.14, "guest_Bader_charge_e": -0.15}}], "at_the_interface": [{"form": "in place of Cu, 3.2 Å from the plane", "such_places_per_nm2": 4.17, "r²SCAN": {"site_without_the_guest": {"neighbours": "12 Cu at a mean 2.55 Å", "Voronoi_volume_A3": 11.7}, "guest_to_neighbours_A": {"Cu": [2.46, 2.63, 2.63, 2.65, 2.68, 2.7, 2.74, 2.75, 2.75, 2.8, 2.81, 2.95]}, "guest_Voronoi_volume_A3": 13.9, "largest_move_of_the_host_A": 0.26, "guest_Bader_charge_e": -0.14, "segregation_energy_eV": -0.34}}, {"form": "in place of Cu, 3.1 Å from the plane", "such_places_per_nm2": 4.17, "r²SCAN": {"site_without_the_guest": {"neighbours": "12 Cu at a mean 2.55 Å", "Voronoi_volume_A3": 11.7}, "guest_to_neighbours_A": {"Cu": [2.52, 2.61, 2.63, 2.64, 2.68, 2.68, 2.7, 2.72, 2.75, 2.8, 2.82, 2.91]}, "guest_Voronoi_volume_A3": 13.8, "largest_move_of_the_host_A": 0.27, "guest_Bader_charge_e": -0.14, "segregation_energy_eV": -0.25}}, {"form": "in place of Cu, 3.1 Å from the plane", "such_places_per_nm2": 1.39, "r²SCAN": {"site_without_the_guest": {"neighbours": "12 Cu at a mean 2.55 Å", "Voronoi_volume_A3": 11.8}, "guest_to_neighbours_A": {"Cu": [2.65, 2.65, 2.65, 2.7, 2.7, 2.7, 2.71, 2.71, 2.72, 2.74, 2.74, 2.74]}, "guest_Voronoi_volume_A3": 13.9, "largest_move_of_the_host_A": 0.18, "guest_Bader_charge_e": -0.14, "segregation_energy_eV": -0.14}}, {"form": "in place of Cu, 3.2 Å from the plane", "such_places_per_nm2": 4.17, "r²SCAN": {"site_without_the_guest": {"neighbours": "12 Cu at a mean 2.53 Å", "Voronoi_volume_A3": 11.4}, "guest_to_neighbours_A": {"Cu": [2.57, 2.62, 2.63, 2.63, 2.64, 2.67, 2.67, 2.69, 2.74, 2.75, 2.77, 2.83]}, "guest_Voronoi_volume_A3": 13.6, "largest_move_of_the_host_A": 0.26, "guest_Bader_charge_e": -0.15, "segregation_energy_eV": -0.12}}, {"form": "in place of Cu, 3.3 Å from the plane", "such_places_per_nm2": 4.17, "r²SCAN": {"site_without_the_guest": {"neighbours": "12 Cu at a mean 2.52 Å", "Voronoi_volume_A3": 11.3}, "guest_to_neighbours_A": {"Cu": [2.52, 2.52, 2.55, 2.6, 2.62, 2.65, 2.68, 2.69, 2.73, 2.75, 2.76, 2.88]}, "guest_Voronoi_volume_A3": 13.2, "largest_move_of_the_host_A": 0.21, "guest_Bader_charge_e": -0.16, "segregation_energy_eV": 0.01}}, {"form": "in place of Cu, 1.5 Å from the plane (the tightest site)", "such_places_per_nm2": 1.39, "r²SCAN": {"site_without_the_guest": {"neighbours": "9 Cu at a mean 2.44 Å and 1 Ta at a mean 2.48 Å", "Voronoi_volume_A3": 11.2}, "guest_to_neighbours_A": {"Ta": [2.52], "Cu": [2.57, 2.57, 2.58, 2.6, 2.6, 2.6, 2.61, 2.61, 2.61]}, "guest_Voronoi_volume_A3": 13.3, "largest_move_of_the_host_A": 0.25, "guest_Bader_charge_e": -0.22, "segregation_energy_eV": 0.19}}, {"form": "in place of Cu, 1.3 Å from the plane (the roomiest site)", "such_places_per_nm2": 4.17, "r²SCAN": {"site_without_the_guest": {"neighbours": "9 Cu at a mean 2.56 Å and 2 Ta at a mean 2.74 Å", "Voronoi_volume_A3": 12.6}, "guest_off_that_site_A": 0.65, "guest_to_neighbours_A": {"Ta": [2.54], "Cu": [2.55, 2.57, 2.58, 2.63, 2.64, 2.67, 2.68, 2.68, 2.69]}, "guest_Voronoi_volume_A3": 14.0, "largest_move_of_the_host_A": 0.59, "guest_Bader_charge_e": -0.2, "segregation_energy_eV": 0.42}}], "lowest_form": {"segregation_energy_eV": {"r²SCAN": -0.34, "PBEsol": -0.35, "RPBE": -0.53}, "agreement": "The methods agree on the sign. In r²SCAN, PBEsol and RPBE the interface binds the guest. They span 0.19 eV, or 36% of the largest."}, "cohesion": {"method": "The cell is parted between its two materials by 13 Å of vacuum, with a dipole correction, and relaxed. The change in the work of separation is the guest's energy on the faces less that in its lowest form at the interface (Rice and Wang's measure), so a positive one strengthens it and a negative one embrittles it. This is ideal brittle parting, with no plasticity, and it matters only as far as the guest gathers there. r²SCAN relaxed 4 of the potential's forms on the faces. The two materials stay joined at the cell's second interface.", "lab_check": "This sort missed its lab check, of the sign of a guest's effect on adhesion. With the guest in the lowest form that counted on either face, r²SCAN (in some cases r²SCAN+rVV10) had the right sign in 12 of 13 cases where it lowers a measured adhesion, and in 6 of 11 where it raises one (3 of 11 before we found values on oxides' faces unsound, and stopped counting them). With the guest kept on the wire's face those were 9 of 13 and 9 of 11. Most of the measurements are loose, and a bare face can be far more reactive than a real one.", "doubts": ["Some of these results are doubtful; see the notes after them."], "with_the_guest_on_the_face_of_the_wire": {"form": "added, 3.6 Å beyond the outermost plane of the face of Cu", "r²SCAN": {"guest_to_neighbours_A": {"Cu": [3.64, 4.26, 4.34, 4.35, 4.51, 4.52]}, "largest_move_of_the_host_A": 0.03, "guest_Bader_charge_e": -0.02, "change_in_work_function_eV": -0.05, "segregation_energy_eV": -6.03}, "change_in_work_of_separation_eV_per_guest": {"r²SCAN": -5.69, "PBEsol": -5.48, "RPBE": -5.24}, "at_this_coverage": {"r²SCAN": {"J_m2": -1.27, "percent_of_the_clean_work": -32.0}}, "agreement": "The methods agree on the sign. In r²SCAN, PBEsol and RPBE it lowers the work of this parting, which isn't the easiest. They span 0.45 eV, or 8% of the largest."}, "with_the_guest_on_the_face_of_the_other_material": {"form": "added, 3.9 Å beyond the outermost plane of the face of Ta2N", "r²SCAN": {"guest_to_neighbours_A": {"Ta": [3.88]}, "largest_move_of_the_host_A": 0.02, "guest_Bader_charge_e": -0.02, "change_in_work_function_eV": -0.08, "segregation_energy_eV": -6.03}, "change_in_work_of_separation_eV_per_guest": {"r²SCAN": -5.69, "PBEsol": -5.49, "RPBE": -5.25}, "at_this_coverage": {"r²SCAN": {"J_m2": -1.27, "percent_of_the_clean_work": -32.0}}, "agreement": "The methods agree on the sign. In r²SCAN, PBEsol and RPBE it lowers the work of separation of the interface. They span 0.44 eV, or 8% of the largest."}, "notes_on_the_results": {"doubts": ["The clean Cu parts more easily within itself, so this isn't where the joint would break, and its own atoms may also gain by staying on the other face."]}}, "structure": {"about": "The lowest form at the interface, relaxed in r²SCAN, in Å, from the guest outwards. The interface is normal to z.", "cell": [[8.849, 2.19, 0.0], [-6.321, 6.569, 0.0], [0.0, 0.0, 24.458]], "atoms": "Ar 0.00 0.00 0.00; Cu -0.18 1.02 2.23; Cu 2.62 0.10 -0.02; Cu -1.39 -2.22 -0.08; Cu 1.38 -2.26 0.03; Cu 1.21 2.38 -0.06; Cu -0.05 -1.42 -2.29; Cu -1.36 2.37 -0.27; Cu 1.27 0.85 -2.28; Cu -2.74 0.03 -0.24; Cu -1.37 0.84 -2.30; Cu 1.45 -0.95 2.22; Cu -1.87 -0.86 2.12; Cu -2.54 1.47 1.63; Cu -0.17 -2.70 2.07; Cu 2.27 1.49 2.09; Cu 2.47 -1.36 -2.13; Cu -2.57 -1.40 -2.21; Cu -0.03 3.01 -2.21; Cu -0.91 3.32 2.00; Cu 1.20 -3.55 -2.19; Ta -0.43 -0.68 4.27; Cu 3.83 -2.05 -0.09; Cu -1.31 -3.57 -2.19; Cu 3.75 0.82 -2.15; Cu 3.86 -0.49 2.11; Cu -3.82 2.25 -0.24; Cu 2.47 3.02 -2.18; Cu 1.23 -0.64 -4.27; Cu 1.46 3.71 2.08; Cu -1.32 -0.64 -4.28; Cu -0.04 1.55 -4.28; Cu -3.87 0.81 -2.25; Cu -2.60 3.04 -2.24; Cu 3.02 -2.82 2.06; Cu -4.19 -0.31 2.05; Ta 0.41 2.30 4.28; Ta 2.49 0.09 4.31; Cu 5.04 0.11 -0.01; Ta -2.57 1.53 4.13; Cu -0.05 -2.85 -4.28; Cu 2.51 1.55 -4.29; Cu -5.21 0.16 -0.09; Cu -2.60 1.56 -4.29; Ta 1.62 -2.84 4.25; Cu 5.01 -1.36 -2.17; Ta -3.44 -1.43 4.27; Cu 2.47 -2.82 -4.26; N -0.90 1.05 5.52; Cu 3.74 -0.64 -4.24; Cu -4.97 2.00 2.00; Cu -2.58 -2.84 -4.25; Ta -1.31 -3.57 4.29; Cu -3.84 -0.65 -4.26; Cu 1.22 3.73 -4.26; N 1.23 -1.15 5.58; N -1.73 -1.87 5.55; N 2.07 1.79 5.58; Cu -0.05 0.08 -6.35; Ta 4.57 -2.10 4.23; Cu 6.18 -0.91 2.07; Cu 6.28 -2.13 -0.10; N -3.82 0.33 5.52; Cu -1.31 -2.09 -6.29; Cu 1.23 -2.10 -6.32; Cu -6.36 2.33 -0.09; Cu -2.58 0.10 -6.31; Cu 1.22 2.26 -6.33; Cu -5.11 1.55 -4.26; N -0.06 3.98 5.56; Cu 2.49 0.08 -6.37; Cu -1.32 2.26 -6.31; Ta 0.79 0.56 6.83; N 4.17 -0.42 5.58; Ta -5.53 0.79 4.25; N -2.99 3.22 5.52; Ta -2.15 -0.16 6.81; Cu 5.00 -2.83 -4.26; Ta -0.04 -2.36 6.83; Ta -1.31 2.75 6.81; Ta 2.91 -1.63 6.83; Cu 3.75 -2.10 -6.33; Cu -3.83 2.28 -6.32; Ta 1.64 3.49 6.84; Ta 3.75 1.30 6.83; Cu 5.00 0.10 -6.32; Cu -5.10 0.09 -6.35; Ta -4.25 2.02 6.81; Cu 0.00 -1.43 -8.37; N -5.94 2.50 5.55; Cu -1.32 0.80 -8.41; Cu 1.18 0.77 -8.45; Cu -2.55 -1.31 -8.32; Cu -0.11 2.99 -8.32; Cu 2.54 -1.39 -8.45; Ta 5.86 -0.90 6.84; Cu -1.31 -3.57 -8.24; Cu 6.26 -2.11 -6.28; Cu 1.27 -3.62 -8.32; Ta -0.47 -0.66 9.17; Cu 2.42 2.99 -8.37; Cu -6.35 2.26 -6.29; Cu 3.74 0.87 -8.45; Cu -3.83 0.83 -8.41; Cu -2.56 3.00 -8.41; Ta 0.38 2.27 9.17; Ta 2.49 0.07 9.17; Ta -2.57 1.53 9.17; Ta 1.64 -2.85 9.17; Cu 5.03 -1.32 -8.36; Ta -3.40 -1.39 9.17; Ta -1.30 -3.58 9.20; Ta 4.60 -2.12 9.18; N -0.88 1.04 10.44; Cu -1.06 -0.67 -10.46; N 1.22 -1.15 10.43; Cu -0.15 1.64 -10.50; Cu 1.34 -0.82 -10.54; Ta -5.52 0.81 9.18; Cu 0.02 -3.08 -10.29; N 2.07 1.78 10.43; N -1.74 -1.89 10.47; Cu 2.29 1.52 -10.54; Cu -2.39 -2.68 -10.29; Cu -2.57 1.53 -10.54; Cu 0.99 3.80 -10.29; N -3.84 0.32 10.44; Cu -3.68 -0.61 -10.50; Cu 2.45 -2.99 -10.50; N -0.02 3.97 10.47; Cu 3.84 -0.47 -10.54; N 4.18 -0.41 10.43; N -2.98 3.24 10.44; Cu -5.23 1.33 -10.46; Ta 0.81 0.56 11.74; Cu 4.91 -2.63 -10.46; Ta -2.16 -0.16 11.73; Ta -0.03 -2.30 11.79; Ta -1.30 2.74 11.73; Ta 2.90 -1.62 11.74; N -5.95 2.53 10.47; Ta 3.75 1.28 11.74; Ta 1.69 3.45 11.79; Ta -4.24 2.03 11.73; Ta 5.81 -0.92 11.79"}, "run_times": ["relaxations with the learned potential PET-MAD, which propose the guest's sites, 3 runs (108 to 145 atoms): 138 to 444 s each on 16 vCPUs (AMD EPYC, Intel Xeon).", "r²SCAN relaxation, 4 runs (108 to 109 atoms): 95 to 718 s each on 8 vCPUs (AMD EPYC, Intel Xeon).", "r²SCAN single point, with a search for lower electronic states, in the DFT code, 2 runs (108 to 145 atoms): 36 to 105 s each on one H200.", "r²SCAN single point, with a search for lower electronic states, in the DFT code, 2 runs (108 to 145 atoms): 943 to 1,679 s each on 16 vCPUs (AMD EPYC, Intel Xeon).", "PBEsol stresses of the perfect crystal, for its lattice, in the DFT code (1 atoms): 4 s on 16 vCPUs (AMD EPYC).", "PBEsol single point, with a search for lower electronic states, in the DFT code, 2 runs (108 to 145 atoms): 441 to 1,084 s each on 16 vCPUs (AMD EPYC, AMD EPYC 9755).", "PBEsol single point, with a search for lower electronic states, in the DFT code, 2 runs (108 to 145 atoms): 22 to 41 s each on one H200.", "RPBE stresses of the perfect crystal, for its lattice, in the DFT code (1 atoms): 5 s on 16 vCPUs (AMD EPYC).", "RPBE single point, with a search for lower electronic states, in the DFT code, 2 runs (108 to 145 atoms): 443 to 978 s each on 16 vCPUs (AMD EPYC, Intel Xeon).", "RPBE single point, with a search for lower electronic states, in the DFT code, 5 runs (108 to 146 atoms): 30 to 51 s each on one H100.", "r²SCAN relaxation, in which at least one calculation stopped for want of memory: 472 s on 8 vCPUs (AMD EPYC).", "r²SCAN relaxation, 2 runs (145 atoms): 14 to 30 s each on one H200.", "r²SCAN relaxation, 10 runs (145 to 146 atoms): 287 to 1,014 s each on 16 vCPUs (AMD EPYC, AMD EPYC 9755, Intel Xeon, Intel Xeon 6975P-C, Intel Xeon Platinum 8488C).", "r²SCAN relaxation, 7 runs (145 to 146 atoms): 16 to 58 s each on one H100.", "r²SCAN single point, with a search for lower electronic states, in the DFT code, 10 runs (145 to 146 atoms): 60 to 103 s each on one H100.", "PBEsol single point, with a search for lower electronic states, in the DFT code, 4 runs (145 to 146 atoms): 36 to 50 s each on one H100.", "RPBE single point, with a search for lower electronic states, in the DFT code (145 atoms): 56 s on one H200."]}